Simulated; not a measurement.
{"formula": "Li2BeI4", "space_group": "I-42m", "property": "orbital make-up of the electronic states", "method": {"name": "r²SCAN+rVV10, with Löwdin's projections of the states", "program": "our DFT code", "known_error": "In our tests on 61 crystals, our DFT code and VASP agreed within 0.05 eV on a centre and 1 point on a share nine times in ten, but another choice of orbitals often changes a share by 10 to 60% of itself, and typically moves a centre by 0.1 eV, or by 0.3 for an early metal's d and 0.7 for a metal's p."}, "notes": ["Our DFT code projects the states on free atoms' orbitals, made orthogonal by Löwdin's method, and our own script averages over energy, so counts and shares are approximate.", "A shell's centre is the mean energy of the middle 80% of its filled states, over all its element's atoms, and its marks are the means around their 10% and 90% points. Its count includes its share of the bonds, so a formally empty shell has one too.", "Energies are from the valence-band top, and states are counted down to −17 eV. A shell may have gaps between its marks, so its centre is a mean and needn't be a level. Weight in a distant band can pull a mark far out, and the centre too.", "The shares of the highest filled and the lowest empty state are means over any states that are degenerate with them. Those within 0.3 eV can differ, since a flatter band nearby can outweigh that state.", "These states are calculated without spin–orbit coupling, which would split I 5p.", "The remaining notes are on the crystal's structure and ground state.", "The gap of a halide in r²SCAN+rVV10 is typically 25 to 35% too narrow, by our tests.", "With spin–orbit coupling a gap in r²SCAN+rVV10 is usually too narrow, so it needn't be nearer the real one than the gap without."], "caution": "Some of these results are doubtful; see the notes after them.", "structure": {"cell": {"a": 6.329, "c": 11.492}, "sites": [["Li", "4d", 0, 0.5, 0.25], ["Be", "2a", 0, 0, 0], ["I", "8i", 0.2282, 0.2282, 0.1141]], "relaxed_in": "r²SCAN+rVV10", "starting_structure": "a calculated one, made by putting other elements into a structure from the Materials Project or the Crystallography Open Database and relaxing it with the learned potential PET-OMat"}, "values": {"filled_shells": {"I 5p": {"electrons_per_atom": 5.4, "centre_eV": -1.24, "lower_mark_eV": -2.8, "upper_mark_eV": -0.2}}, "shares_within_0.3_eV_of_the_valence_band_top_percent": {"I 5p": 99, "the rest": 1}, "shares_within_0.3_eV_of_the_conduction_band_bottom_percent": {"I 5p": 9, "the rest": 91}, "shares_of_the_highest_filled_state_percent": {"I 5p": 99, "the rest": 1}, "shares_of_the_lowest_empty_state_percent": {"I 5p": 8, "the rest": 92}}, "ground_state": {"method": "r²SCAN+rVV10", "program": "our DFT code", "energy_above_hull_meV_per_atom": 12, "magnetic_order": "none"}, "notes_on_the_results": {"notes": ["The rest of the states lies in shells that aren't named, such as most elements' outer s, or in no orbital, as between the atoms. At the conduction-band bottom it is so large that the named shells are a poor description. Most metals' empty p shells aren't projected on, so their neighbours' counts and shares take in part of that weight."]}, "run_times": {"this_property": ["Our DFT code, r²SCAN+rVV10 single point with density of states (7 atoms, 5×5×5 k-mesh, 10×10×10 k-mesh for the density of states): 20 s on 16 vCPUs (Intel Xeon)."]}}